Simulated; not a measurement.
{"formula": "AgCuS", "space_group": "Pnma", "property": "point defect", "of": {"defect": "Cl on S's site"}, "method": {"name": "r²SCAN supercell at one k-point, searched from several starting structures in PBEsol, corrected for its size, and set against HSE06's band edges", "program": "VASP 6.6.1, with our DFT code for the band edges and the permittivity, and pydefect 0.10.1 for the correction"}, "notes": ["Charges from +1 to −1 were calculated, in a supercell of 48 atoms whose images lie 10.3 Å apart. There, at one mean-value k-point, away from Γ, VASP relaxed twelve defect structures with PBEsol, and then, with r²SCAN, the best at each charge that the defect held. A relaxation stops, often at its first step in the second functional, once it is predicted to gain under 4 meV more in the first or 8 meV in the second, and that gain is counted. One that runs out of steps may have up to 50 meV left. The size correction (after Kumagai and Oba) uses a static permittivity of 12 to 22 by axis.", "Aligned by the mean electrostatic potential, HSE06's valence-band top lies 0.68 eV below r²SCAN's, and its conduction-band bottom 0.12 eV below r²SCAN's, whose gap is 0.66 eV with the supercell's settings. Unless it is said below, a deep level stays put while those edges move, so its depth changes by that edge's shift.", "Cl₂ is taken as no richer than at 1000 K and 1 bar, and all else is at 0 K.", "Only the nearest neighbours are listed, so longer bonds may be left out.", "The remaining notes are on the crystal's structure and ground state.", "A measured crystal that otherwise matches it is reported with a distortion to a lower symmetry, which the calculated one lacks.", "r²SCAN puts Cu's and Ag's filled d levels too high, so such a compound's gap is typically 0.6 to 1.1 eV too narrow, and can close."], "caution": "Some of these results are doubtful; see the notes after them.", "structure": {"cell": {"a": 8.156, "b": 3.98, "c": 6.577}, "sites": [["Ag", "4c", 0.0127, 0.25, 0.1787], ["Cu", "4c", 0.24, 0.25, 0.8015], ["S", "4c", 0.2268, 0.25, 0.4519]], "relaxed_in": "r²SCAN", "starting_structure": "a measured one from the Crystallography Open Database"}, "values": {"host_band_gap_eV": 1.22, "stable_charges": [1, -1], "transition_levels": [{"charges": "+1/-1", "above_valence_band_eV": 0.88, "below_conduction_band_eV": 0.34}], "formation_energy_with_fermi_level_at_valence_band_top_eV": {"+1": 0.7, "0": 1.7, "-1": 2.47}, "formation_energy_with_fermi_level_in_mid_gap_eV": 1.31, "growth_for_these_energies": {"favours_the_defect": "most", "chemical_potentials_from_elements_at_0_K_eV": {"Cl": -1.28, "S": -0.42}, "in_equilibrium_with": ["the phases into which the crystal would decompose, in its place", "elemental Ag", "solid Cu₃S₂ (structure by analogy)", "solid CuS from our own calculations", "solid AgCl from the Materials Project"]}}, "ground_state": {"method": "r²SCAN", "program": "our DFT code", "energy_above_hull_meV_per_atom": 17, "magnetic_order": "none"}, "notes_on_the_results": {"notes": ["The level (+1/−1) takes more than one electron at once (negative U), and there the charge 0 lies 0.11 eV higher.", "At a charge of +1, it has 3 Cu at 2.40 to 2.73 Å and 2 Ag at 2.63 to 2.68 Å, where S had 3 Cu at 2.24 to 2.30 Å and 2 Ag at 2.50 Å. At a charge of −1, it has 3 Cu at 2.43 to 2.73 Å and 1 Ag at 2.60 Å, where S had 3 Cu at 2.24 to 2.30 Å and 2 Ag at 2.50 Å (of which 1 Ag is now 3.52 Å away), and lies 1.0 Å off the site, and 2 Ag atoms have moved 0.6 to 0.8 Å off their sites.", "These energies put the crystal 17 meV per atom above its competing phases of other formulas, which is within the functional's error, so it is taken as level with them, which narrows the chemical potentials' range or fixes them.", "The following capture's numbers are only for information, and aren't settled, since its level may in truth be shallow. At a charge of −1 the defect can capture a hole from the valence-band top, which frees 0.77 eV. Its luminescence isn't settled, since with the atoms held the charge of 0 didn't stay on the defect, so these numbers are only for information. The atoms then move, by 9.0 amu^½ Å in mass-weighted distance, and give 0.13 eV to phonons, so the emission peaks at 0.64 eV. Of that relaxation, 0.04 eV is the correction for the cell's size, mostly for the ions' polarisation beyond it. The motion and its forces are only those within the cell. By the forces that set off that motion, the phonons' mean energy is 18 meV, and so the Huang–Rhys factor is 7.3. That makes the band 0.11 eV wide at half its height in the cold, and 0.20 eV at 300 K. The two states' parabolas cross 0.80 eV up, which is the classical barrier to capture without light. Any error in HSE06's gap passes into these energies. This capture is at the level (0/−1), 0.77 eV above the valence-band top and 0.45 eV below the conduction-band bottom. That isn't among the levels above, since the state at a charge of 0 misses being stable by 0.11 eV where it comes nearest. In that state, with one unpaired electron and 41% of the atoms' spin on two Ag, one Cl, one Cu and one S, it has 3 Cu at 2.38 to 2.73 Å and 1 Ag at 2.59 Å, where S had 3 Cu at 2.24 to 2.30 Å and 2 Ag at 2.50 Å (of which 1 Ag is now 3.11 Å away), and lies 0.7 Å off the site.", "At a charge of −1 at least one starting structure didn't settle, or rearranged the whole cell, and is left out.", "The remaining notes are on the crystal's structure and ground state.", "The crystal's relaxation began in space group Pmc2_1 with 12 atoms in the primitive cell, and ended within 0.03 Å of the higher symmetry of space group Pnma."], "on_the_method": {"known_error": "Twenty donors' levels were 0.15 eV from measured ones on average, but the seven deeper than 0.1 eV were 0.4 off and the worst 1.4; formation energies were 0.5 eV off for Schottky and Frenkel pairs, nearly all in halides, and a like calculation of neutral oxygen vacancies was 0.8 eV off."}}, "run_times": {"this_property": ["Our DFT code, r²SCAN single point (12 atoms, 54 k-points): 10 s on 4 vCPUs (AMD EPYC).", "Our DFT code, HSE06 single point with band energies (12 atoms, 72 k-points, bands at 2 k-points): 2.3 min on 16 vCPUs (AMD EPYC).", "Our DFT code, r²SCAN single point with band energies (12 atoms, 108 k-points, bands at 4 k-points): 13 s on 4 vCPUs (AMD EPYC).", "Our DFT code, r²SCAN DFPT Γ-point phonons, permittivity and Born charges with their ground state (12 atoms, 200 k-points, further k-points of its own for the field's response): 2.1 min on 16 vCPUs (AMD EPYC).", "pydefect, finite-size charge corrections, 12 runs: 2 to 4 s each on 4 vCPUs (AMD EPYC), summing to 37 s.", "Its runs, timed or not, include those on the perfect crystal, and any on an element, but not those behind its hull of competing phases."]}}